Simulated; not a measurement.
{"formula": "Ba17Sr12", "space_group": "R3m", "property": "magnetic moments under pressure", "method": {"name": "r²SCAN, from cells of slightly less and more volume with the shape and atoms relaxed, at 0 K", "program": "dft", "known_error": "In our tests of r²SCAN on three strongly magnetic metals, the net moment's fall with pressure was within 12% of the measured one in two of them, but three times too small in YFe₂, and in 29 crystals whose d ln m/d ln V was 1 or more, another meta-GGA found no magnetic order in half, and typically differed by a factor of two in the rest."}, "caution": "The crystal's structure or ground state is in some doubt; see the notes after the results.", "values": {"log_moment_slope_with_log_volume": 0.18, "hydrostatic_bulk_modulus_GPa": 9.2}, "structure": {"cell": {"a": 22.142, "c": 13.279}, "sites": [["Ba", "3a", 0, 0, 0], ["Ba", "3a", 0, 0, 0.3422], ["Ba", "9b", 0.0992, 0.9008, 0.4898], ["Ba", "9b", 0.1211, 0.8789, 0.875], ["Ba", "9b", 0.1975, 0.8025, 0.1142], ["Ba", "18c", 0.0479, 0.361, 0.3625], ["Sr", "9b", 0.2042, 0.7958, 0.6045], ["Sr", "9b", 0.2708, 0.7292, 0.3698], ["Sr", "18c", 0.0016, 0.187, 0.1796]], "relaxed_in": "r²SCAN", "starting_structure": "a calculated one from the Alexandria database"}, "ground_state": {"method": "r²SCAN", "program": "dft", "energy_above_hull_meV_per_atom": 31, "magnetic_order": "ferromagnetic"}, "notes_on_the_results": {"notes": ["With 2% less and more volume (steps of 0.02 in ln V), and the shape and atoms relaxed, in the same magnetic order, the pressure changes by +0.19 and −0.18 GPa, which is a bulk modulus of 9.2 GPa. Each 1% of volume changes a by 0.29% and c by 0.42%.", "The integral of the spin density's size, which is 0.61 μB per atom, changes by −0.40% when squeezed and by +0.32% when stretched, so d ln m/d ln V is 0.18. The net moment changes by +0.142 and −0.129 μB per formula unit.", "The remaining notes are on the crystal's structure and ground state.", "The crystal's relaxation began in space group I-43m with 29 atoms in the primitive cell, and didn't keep that symmetry.", "DFT often gives a metal weak moments that the real one lacks, so this one's may not be real."]}, "run_times": {"this_property": ["r²SCAN relaxation in a fixed cell, 5 runs (29 atoms, 4×4×4 k-mesh, spin-polarised): from 9.6 min (1 step) to 22 min (3 steps) on 16 vCPUs (Intel Xeon), summing to 83 min."]}}